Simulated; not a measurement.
{"formula": "Ta2RhIrSn2", "space_group": "Pm", "property": "electric field gradients and quadrupole couplings", "method": {"name": "r²SCAN", "program": "dft", "known_error": "These runs use's own PAW data, which differ from the ground state's."}, "notes": ["The gradients are for atoms at rest. Vzz is the tensor's principal value of largest size. A coupling is the size of eQVzz/h, for the isotope's tabulated quadrupole moment Q (Stone, IAEA, INDC(NDS)-0833, 2021). A site's number counts its element's sites in the structure's order.", "Spin–orbit coupling is left out, which can move the gradients at and beside Ta, Ir and Sn. In our tests it moved some heavy elements' by next to nothing, and Bi's in Bi₂Se₃ by over half.", "The remaining notes are on the crystal's structure and ground state.", "In an intermetallic compound, boride, carbide or silicide of a transition metal, the gap in r²SCAN can be too wide as well as too narrow."], "caution": "Some of these results are doubtful; see the notes after them.", "structure": {"cell": {"a": 7.563, "b": 4.367, "c": 14.48, "beta": 100.03}, "sites": [["Ta", "1a", 0, 0, 0], ["Ta", "1a", 0.2492, 0, 0.7493], ["Ta", "1a", 0.4987, 0, 0.4987], ["Ta", "1a", 0.7495, 0, 0.2492], ["Ta", "1b", 0.0013, 0.5, 0.4998], ["Ta", "1b", 0.2507, 0.5, 0.2499], ["Ta", "1b", 0.5007, 0.5, 1], ["Ta", "1b", 0.7512, 0.5, 0.7497], ["Rh", "1a", 0.0626, 0, 0.1875], ["Rh", "1a", 0.5628, 0, 0.6868], ["Rh", "1a", 0.8124, 0, 0.4366], ["Rh", "1b", 0.563, 0.5, 0.1875], ["Ir", "1a", 0.3128, 0, 0.9373], ["Ir", "1b", 0.0624, 0.5, 0.6868], ["Ir", "1b", 0.3124, 0.5, 0.4366], ["Ir", "1b", 0.8128, 0.5, 0.9373], ["Sn", "1a", 0.1213, 0, 0.3734], ["Sn", "1a", 0.3756, 0, 0.1264], ["Sn", "1a", 0.6244, 0, 0.873], ["Sn", "1a", 0.8712, 0, 0.6229], ["Sn", "1b", 0.1256, 0.5, 0.8748], ["Sn", "1b", 0.3788, 0.5, 0.6255], ["Sn", "1b", 0.6283, 0.5, 0.3742], ["Sn", "1b", 0.876, 0.5, 0.1265]], "relaxed_in": "r²SCAN", "starting_structure": "a calculated one from the Open Quantum Materials Database"}, "values": {"sites": {"Ta1": {"Vzz_1e21_V_per_m2": 3.17, "asymmetry": 0.13, "isotope": "181Ta", "quadrupole_coupling_size_MHz": 243, "highest_NQR_line_MHz": 52.0}, "Ta2": {"Vzz_1e21_V_per_m2": 3.42, "asymmetry": 0.25, "isotope": "181Ta", "quadrupole_coupling_size_MHz": 262, "highest_NQR_line_MHz": 55.8}, "Ta3": {"Vzz_1e21_V_per_m2": 3.84, "asymmetry": 0.94, "isotope": "181Ta", "quadrupole_coupling_size_MHz": 294, "highest_NQR_line_MHz": 57.2}, "Ta4": {"Vzz_1e21_V_per_m2": 0.47, "asymmetry": 0.06, "isotope": "181Ta", "quadrupole_coupling_size_MHz": 36.4, "highest_NQR_line_MHz": 7.8}, "Ta5": {"Vzz_1e21_V_per_m2": -3.87, "asymmetry": 0.95, "isotope": "181Ta", "quadrupole_coupling_size_MHz": 297, "highest_NQR_line_MHz": 57.4}, "Ta6": {"Vzz_1e21_V_per_m2": -3.46, "asymmetry": 0.07, "isotope": "181Ta", "quadrupole_coupling_size_MHz": 266, "highest_NQR_line_MHz": 56.9}, "Ta7": {"Vzz_1e21_V_per_m2": 3.13, "asymmetry": 0.14, "isotope": "181Ta", "quadrupole_coupling_size_MHz": 240, "highest_NQR_line_MHz": 51.2}, "Ta8": {"Vzz_1e21_V_per_m2": 3.73, "asymmetry": 0.87, "isotope": "181Ta", "quadrupole_coupling_size_MHz": 286, "highest_NQR_line_MHz": 56.2}, "Rh1": {"Vzz_1e21_V_per_m2": -0.28, "asymmetry": 0.42}, "Rh2": {"Vzz_1e21_V_per_m2": 0.24, "asymmetry": 0.26}, "Rh3": {"Vzz_1e21_V_per_m2": 0.27, "asymmetry": 0.76}, "Rh4": {"Vzz_1e21_V_per_m2": -0.16, "asymmetry": 0.53}, "Ir1": {"Vzz_1e21_V_per_m2": 1.03, "asymmetry": 0.55, "Vzz_axis": "along its bonds to Sn and Ta", "isotope": "191Ir", "quadrupole_coupling_size_MHz": 20.3, "highest_NQR_line_MHz": 10.7}, "Ir2": {"Vzz_1e21_V_per_m2": -0.7, "asymmetry": 0.38, "Vzz_axis": "at 29° to its shortest bond (to Ta)", "isotope": "191Ir", "quadrupole_coupling_size_MHz": 13.8, "highest_NQR_line_MHz": 7.04}, "Ir3": {"Vzz_1e21_V_per_m2": -0.55, "asymmetry": 0.76, "Vzz_axis": "at 47° to its shortest bond (to Ta)", "isotope": "191Ir", "quadrupole_coupling_size_MHz": 10.9, "highest_NQR_line_MHz": 5.93}, "Ir4": {"Vzz_1e21_V_per_m2": 0.77, "asymmetry": 0.64, "Vzz_axis": "along its bonds to Sn and Ta", "isotope": "191Ir", "quadrupole_coupling_size_MHz": 15.2, "highest_NQR_line_MHz": 8.09}, "Sn1": {"Vzz_1e21_V_per_m2": 1.92, "asymmetry": 0.84}, "Sn2": {"Vzz_1e21_V_per_m2": 1.27, "asymmetry": 0.26}, "Sn3": {"Vzz_1e21_V_per_m2": -1.42, "asymmetry": 0.08}, "Sn4": {"Vzz_1e21_V_per_m2": -1.94, "asymmetry": 0.82}, "Sn5": {"Vzz_1e21_V_per_m2": 0.48, "asymmetry": 0.09}, "Sn6": {"Vzz_1e21_V_per_m2": 1.97, "asymmetry": 0.9}, "Sn7": {"Vzz_1e21_V_per_m2": 1.83, "asymmetry": 0.29}, "Sn8": {"Vzz_1e21_V_per_m2": 1.42, "asymmetry": 0.22}}}, "ground_state": {"method": "r²SCAN", "program": "dft", "energy_above_hull_meV_per_atom": 0, "magnetic_order": "none"}, "notes_on_the_results": {"notes": ["By Löwdin's projections in the DFT code, Ir1's d orbitals hold 8.01 electrons, and dxy + dx²−y² − (dxz + dyz)/2 − dz² is 0.00, with z along the axis of Vzz; Ir2's d orbitals hold 8.00 electrons, and dxy + dx²−y² − (dxz + dyz)/2 − dz² is 0.00, with z along the axis of Vzz; Ir4's d orbitals hold 8.00 electrons, and dxy + dx²−y² − (dxz + dyz)/2 − dz² is 0.00, with z along the axis of Vzz. These counts move charge from anions to cations, so they compare only between sites with like neighbours, and to about 0.03 electron. A positive imbalance makes Vzz more positive, but uneven p orbitals, which aren't counted, often outweigh it.", "The gradient at Ir1, Ir2, Ir3 and Ir4 is less sure than the known error says.", "Where the asymmetry is near 1, Vzz's sign and axis say little."]}, "run_times": {"this_property": ["r²SCAN single point with electric field gradients (24 atoms, 80 k-points): 6.0 min on 4 vCPUs (Intel Xeon).", "r²SCAN single point (24 atoms, 80 k-points): 70 s on 16 vCPUs (Intel Xeon).", "Together these used 43 vCPU-minutes."]}}